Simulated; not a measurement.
{"formula": "GaP", "space_group": "F-43m", "property": "refractive index and optical absorption", "method": {"name": "r²SCAN by independent particles, moved to HSE06's gap, without excitons, local fields, phonons or spin–orbit coupling", "program": "dft", "known_error": "In our tests on 54 crystals with direct gaps over 1.2 eV, it missed the refractive index measured below the gap by 3% on average, while Abbe numbers were about a quarter too high, and absorption near the edge was often only half the measured."}, "notes": ["The onsets share the error of HSE06's gap. In our tests on 150 semiconductors to which it gave 1 to 4 eV, HSE06 missed the measured gap by 0.3 eV on average, and was up to about 1 eV too narrow in ionic ones.", "The remaining notes are on the crystal's structure and ground state.", "The gap in r²SCAN is typically 20 to 30% too narrow, by our tests."], "caution": "Some of these results are doubtful; see the notes after them.", "values": {"refractive_index_at_long_wavelengths": 2.97, "electronic_permittivity": 8.84, "refractive_index_at_589_nm": 3.24, "abbe_number": null, "onset_of_direct_absorption_at_1_per_μm_eV": 2.84, "onset_above_band_gap_eV": 0.58, "onset_of_direct_absorption_at_10_per_μm_eV": 3.56, "direct_absorption_at_589_nm_per_μm": 0, "efficiency_of_an_ideal_solar_cell_0.5_μm_thick_by_direct_absorption_percent": 4.8}, "measured": ["The measured electronic permittivity is 9.11, at 300 K (quoted by Skelton et al., arXiv:2005.00277, 2020).", "The measured refractive index is 3.014, for light of 4,000 nm, by minimum deviation in a prism, on a single crystal (Bond, Journal of Applied Physics, 1965).", "An index that is measured with visible or near-infrared light lies above its long-wavelength limit, and the more so the nearer the light is to the gap.", "Measured: electronic permittivity 9.1 (optical dielectric constant).", "Measured: electronic permittivity 9.036 (300 K).", "Measured: electronic permittivity 8.8 (cubic).", "Measured: refractive index 3.31 (typical value).", "Measured: refractive index 3.3 (at 650 nm).", "Measured: refractive index 3.2 (optical region)."], "structure": {"cell": {"a": 5.451}, "sites": [["Ga", "4a", 0, 0, 0], ["P", "4c", 0.25, 0.25, 0.25]], "relaxed_in": "r²SCAN", "starting_structure": "a measured one from the Crystallography Open Database"}, "ground_state": {"method": "r²SCAN", "program": "dft", "energy_above_hull_meV_per_atom": 0, "magnetic_order": "none"}, "notes_on_the_results": {"notes": ["Every transition is moved up by 0.44 eV, which makes the least direct gap 2.80 eV, as in HSE06. The band gap in HSE06 is 2.26 eV, and without phonons nothing is absorbed between the two.", "The transition across r²SCAN's least direct gap, at Γ, is allowed: its Kane energy 2|p|²/m is 17 eV, as a mean over polarisations. That is summed over the 3 transitions within about 0.03 eV of the lowest.", "Up to 10 eV, the mean ε₂, smoothed, has a peak of 36 at 5.3 eV.", "The index rises by 0.2439 from 656 to 486 nm, for an Abbe number of 9.2, which doesn't count, since the crystal absorbs at or near those wavelengths.", "Sunlight (AM1.5G) offers 9.6 mA/cm² above the band gap of 2.26 eV, of which a film 500 nm thick on a mirror, with no reflection at its front, absorbs 2.7. With only the radiative loss of a perfect absorber with that gap, a film's efficiency would be 4.8%. That counts only direct absorption. With so indirect a gap a real film also absorbs with a phonon's help, as silicon does, and could be far more efficient."]}, "run_times": {"this_property": ["HSE06 single point with band energies (2 atoms, 6×6×6 k-mesh, bands at 2 k-points): 9 s on 16 vCPUs (Intel Xeon).", "r²SCAN single point with independent-particle optics, 2 runs (2 atoms, 432 k-points): 2 s (1 k-point for the optics, 5 empty bands) and 4 s (9 empty bands) on 4 vCPUs (Intel Xeon).", "Together these used 2.8 vCPU-minutes."]}}